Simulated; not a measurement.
{"formula": "Ba(XeF2)5(AsF6)2", "space_group": "Fmmm", "property": "band gap under pressure", "method": {"name": "r²SCAN, from cells of slightly less and more volume with the shape and atoms relaxed, at 0 K", "program": "dft", "known_error": "In our tests of r²SCAN on nine mostly stiff crystals without moments, the gap's dE/d ln V was on average 1.0 eV from the measured one and its dE/dP 7 meV per GPa, though a soft crystal's error per GPa can be many times that."}, "notes": ["The slopes leave out spin–orbit coupling, which can change them.", "The remaining notes are on the crystal's structure and ground state.", "The gap of a halide in r²SCAN is typically 25 to 35% too narrow, by our tests."], "values": {"gap_slope_with_pressure_meV_per_GPa": -113, "gap_slope_with_log_volume_eV": 2.01, "least_direct_gap_slope_with_log_volume_eV": 2.83, "hydrostatic_bulk_modulus_GPa": 17.8}, "structure": {"cell": {"a": 11.845, "b": 13.784, "c": 13.551}, "sites": [["Ba", "4a", 0, 0, 0], ["As", "8d", 0.25, 0, 0.25], ["Xe", "4b", 0, 0, 0.5], ["Xe", "8c", 0, 0.25, 0.25], ["Xe", "8e", 0.25, 0.25, 0], ["F", "8h", 0, 0.3543, 0], ["F", "16m", 0, 0.1772, 0.1209], ["F", "16n", 0.1295, 0, 0.1749], ["F", "16o", 0.189, 0.1139, 0], ["F", "32p", 0.1889, 0.0892, 0.3228]], "relaxed_in": "r²SCAN", "starting_structure": "a measured one from the Crystallography Open Database"}, "ground_state": {"method": "r²SCAN", "program": "dft", "energy_above_hull_meV_per_atom": 0, "band_gap_eV": 3.34, "band_gap_with_spin_orbit_eV": 3.25, "magnetic_order": "none"}, "notes_on_the_results": {"notes": ["With 2% less and more volume (steps of 0.02 in ln V), and the shape and atoms relaxed, the pressure changes by +0.38 and −0.33 GPa, which is a bulk modulus of 17.8 GPa. Each 1% of volume changes a by 0.58%, b by 0.22% and c by 0.20%.", "The r²SCAN gap changes by −43 meV when squeezed and by +38 meV when stretched, so dE/d ln V is 2.01 eV and dE/dP is −112.9 meV per GPa.", "The least direct gap changes by −59 meV when squeezed and by +54 meV when stretched, so its dE/d ln V is 2.83 eV and its dE/dP is −158.8 meV per GPa."]}, "run_times": {"this_property": ["r²SCAN relaxation in a fixed cell, 6 runs (30 atoms, 75 k-points): from 14 s (1 step) to 31 s (4 steps) on 16 vCPUs, summing to 2.3 min.", "r²SCAN single point with band energies, 3 runs (30 atoms, 16 k-points, bands at 36 k-points): 17 to 21 s each on 16 vCPUs, summing to 55 s.", "Together these used 51 vCPU-minutes."]}}